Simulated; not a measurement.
{"formula": "Na4Ga3Ge3O12Br", "space_group": "P-43n", "property": "surface energy and band edges", "of": {"face": "(2 1 1)", "terminations": ["half a plane of O, with O at 0.41 Å, half a plane of Na at 0.75 Å, NaGaGeO (out of NaGaGeO2) at 1.08 Å and 2 O at 1.52 Å beneath it as cut", "O (out of NaGaGeO2), with half a plane of Na at 0.24 Å, half a plane of O at 1.07 Å and GaGe at 1.73 Å beneath it as cut"]}, "method": {"name": "r²SCAN on a slab, with HSE06 for the band edges that are marked so", "program": "dft", "known_error": "In our tests on ten faces, ionisation energies were on average 0.4 eV off in HSE06 and 0.8 in r²SCAN, and up to 1.1 and 1.7 too low (MgO), and seven faces' affinities 0.3 and 0.4 eV off on average, and up to 0.9 and 1.2; the surface energy is untested."}, "notes": ["The cut parts groups that share a corner in the crystal, and leaves the bridging O on only one of them. Such a face may bond again in a way that wasn't found, and lie much lower.", "The band edges are the crystal's own, and leave out the face's states in the gap, which either side may hold.", "The cut isn't flat, but goes round some atoms.", "The cut breaks 3.9 Ga–O (1.83 Å), 3.9 Na–O (2.29 Å) and 1.9 Na–Br (2.81 Å) bonds per nm², for the two new faces together.", "The slab's two sides differ, so its energy and stress are their means, and any pair of numbers is in the order of the terminations.", "The slab is bare and stoichiometric. A learned potential (PET-OMat) chose its cut and starting positions, from which r²SCAN relaxed it, with its middle held. A reconstruction may have been missed.", "The remaining notes are on the crystal's structure and ground state.", "The gap in r²SCAN is typically 20 to 30% too narrow, by our tests."], "caution": "Some of these results are doubtful; see the notes after them.", "values": {"mean_surface_energy_J_per_m2": 0.96, "ionisation_energy_eV": [7.75, 7.83], "electron_affinity_eV": [3.67, 3.75], "ionisation_energy_hse06_eV": [8.34, 8.42], "electron_affinity_hse06_eV": [3.38, 3.47], "filled_surface_states_above_valence_top_eV": 1.63, "mean_tensile_surface_stress_averaged_over_directions_N_per_m": 0.2, "outer_atoms_move_out_from_slab_middle_A": [{"O": -0.24}, {"O": -0.07}]}, "structure": {"cell": {"a": 9.176}, "sites": [["Na", "8e", 0.1768, 0.1768, 0.1768], ["Ga", "6c", 0.25, 0.5, 0], ["Ge", "6d", 0.25, 0, 0.5], ["O", "24i", 0.0787, 0.3604, 0.6467], ["Br", "2a", 0, 0, 0]], "relaxed_in": "r²SCAN", "starting_structure": "a calculated one from the Materials Cloud three-dimensional crystals database, as copied in the data set Massive Atomic Diversity", "slab": {"atoms": 230, "thickness_A": 18.7, "surface_cell": {"a": 12.98, "b": 15.89, "gamma": 90.0}}}, "ground_state": {"method": "r²SCAN", "program": "dft", "energy_above_hull_meV_per_atom": 0, "magnetic_order": "none"}, "notes_on_the_results": {"notes": ["Relaxing moves Na atoms by up to 1.2 Å, so the values are of a face that has rearranged, and may no longer end as it was cut."]}, "run_times": {"this_property": ["The learned potential PET-OMat, first guess at the structure, which DFT may not use (46 atoms): 10 s on 4 vCPUs (AMD EPYC).", "The learned potential PET-OMat, screening and relaxations of candidate slabs, 7 runs: from 8 s (at most 128 atoms) to 8.2 min (at most 200 atoms, 4 faces) on 16 vCPUs, summing to 29 min.", "r²SCAN relaxation in a fixed cell, 4 runs (4 k-points, cell with vacuum): from 1.9 min (92 atoms, 6 steps) to 6.1 min (138 atoms, 6 steps) on 16 vCPUs, summing to 17 min.", "r²SCAN single point, 17 runs: from 26 s (92 atoms, 2 k-points, cell with vacuum) to 27 min (230 atoms, 18 k-points, cell with vacuum) on 16 vCPUs, summing to 94 min.", "r²SCAN single point, 4 runs (46 atoms): from 35 s (24 k-points) to 96 s (20 k-points) on 4 vCPUs (Intel Xeon), summing to 4.5 min.", "r²SCAN single point with band energies, 2 runs (cell with vacuum): 6.3 min (138 atoms, 6 k-points, bands at 14 k-points) and 50 min (230 atoms, 4 k-points, bands at 12 k-points) on 16 vCPUs (Intel Xeon).", "r²SCAN single point with band energies, 2 runs (46 atoms, bands at 1 k-point): 21 s (2×2×2 k-mesh) and 30 s (3×3×3 k-mesh) on 4 vCPUs (Intel Xeon).", "HSE06 single point, 3 runs: from 24 s (46 atoms, 2×2×2 k-mesh) to 3.2 min (138 atoms, 1 k-point, cell with vacuum) on 16 vCPUs, summing to 6.8 min.", "Together these used 55 vCPU-hours.", "These runs were for 6 cuts of its faces together."]}}